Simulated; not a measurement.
{"formula": "BaPd2Sb2", "space_group": "I4/mmm", "property": "Mössbauer parameters", "of": {"nucleus": "121Sb"}, "method": {"name": "r²SCAN+rVV10", "program": "dft", "known_error": "In our tests its isomer shifts missed 16 measured ones by 0.5 mm/s on average, and its quadrupole couplings missed 83 measured ones of various elements, three of them Sb's, by 10% in the median."}, "notes": ["The parameters are for atoms at rest. Velocities are for the γ ray of 37.13 keV. The coupling is eQVzz, for the ground level's tabulated quadrupole moment Q of −543 mb (Stone, IAEA, INDC(NDS)-0833, 2021). A site's number counts its element's sites in the structure's order.", "The isomer shift is against InSb, from the density at the nucleus by a straight line that is fitted to the measured shifts of 16 sites. In our tests that line put InSb itself at +0.47 mm/s, and not at zero. How well it ranks similar crystals hasn't been tested.", "Spin–orbit coupling is left out, which can move the gradients at and beside Sb. In our tests it moved some heavy elements' by next to nothing, and Bi's in Bi₂Se₃ by over half.", "The remaining notes are on the crystal's structure and ground state.", "A crystal with this formula and space group has been made, but this one began from another, predicted structure, and needn't have the same arrangement of atoms."], "caution": "The crystal's structure or ground state is in some doubt; see the notes after the results.", "structure": {"cell": {"a": 4.699, "c": 22.067}, "sites": [["Ba", "4e", 0, 0, 0.1213], ["Pd", "4c", 0, 0.5, 0], ["Pd", "4e", 0, 0, 0.3098], ["Sb", "4d", 0, 0.5, 0.25], ["Sb", "4e", 0, 0, 0.4326]], "relaxed_in": "r²SCAN+rVV10", "starting_structure": "a calculated one from the Alexandria database"}, "values": {"sites": {"Sb1": {"isomer_shift_mm_per_s": -0.58, "quadrupole_coupling_mm_per_s": 10.4, "Vzz_1e21_V_per_m2": -23.7, "asymmetry": 0, "Vzz_axis": "along c"}, "Sb2": {"isomer_shift_mm_per_s": 1.08, "quadrupole_coupling_mm_per_s": -5.8, "Vzz_1e21_V_per_m2": 13.2, "asymmetry": 0, "Vzz_axis": "along c (along its bonds to Pd and Sb)"}}, "mean_isomer_shift_mm_per_s": 0.25}, "ground_state": {"method": "r²SCAN+rVV10", "program": "dft", "energy_above_hull_meV_per_atom": 20, "magnetic_order": "none"}, "notes_on_the_results": {"notes": ["By Löwdin's projections, Sb1's valence shell holds 1.63 s and 3.36 p electrons, of which the p orbital along the axis of Vzz holds 1.28 electrons, and the two across it 1.04 each on average; Sb2's valence shell holds 1.52 s and 3.53 p electrons, of which the p orbital along the axis of Vzz holds 1.07 electrons, and the two across it 1.23 each on average. These counts move charge from anions to cations, so they compare only between sites with like neighbours, and to about 0.03 electron. In our tests such counts followed large changes of a gradient, but not always those of about 10%. In a few test crystals an s electron was worth about −19 mm/s of shift, and a p electron +1.", "The remaining notes are on the crystal's structure and ground state.", "The crystal lies 20 meV per atom above another structure of this formula, one from the Materials Project in space group P4/nmm."]}, "run_times": {"this_property": ["r²SCAN+rVV10 single point with electric field gradients, 2 runs (10 atoms): 26 s (800 k-points) and 42 s (1,944 k-points) on 16 vCPUs (Intel Xeon).", "r²SCAN+rVV10 single point (10 atoms, 512 k-points): 9 s on 16 vCPUs (AMD EPYC).", "Together these used 21 vCPU-minutes."]}}